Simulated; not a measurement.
{"series": "dissociative adsorption, as the crystal changes (reaction: NH₂N(CH₃)₂(g) → NH₂* + N(CH₃)₂*; face: (000-1)-2×2 with metal adatoms; cover of the other sites: none; site: an adatom and the nearest rest atom)", "what_changes": "the crystal", "about": "These values are gathered from the members' own records, and the series may have further members that aren't given here. A pair of members is compared in the methods that have both. The methods disagree on it if two put it in opposite orders, each by more than any stated margin, and it's otherwise too close to tell if one is within that margin. Signs are counted likewise. A percentage is null where the mean size is within the margin. Agreement between methods doesn't show that they're right.", "quantities": [{"quantity": "the barrier from the lowest earlier minimum on the surface to the saddle, in eV", "methods_and_checks": ["Plane-wave PAW DFT on slabs in the DFT code, with no zero-point terms. A learned potential proposed the structures, r²SCAN+rVV10 converged them, and any other method is a single point on those. This sort of step missed our check against measurements. Against 3 measured activation energies of hydrides' and HCl's sticking on Si(001) and Ge(001), with zero-point terms added and the lowest of our mechanisms for each, r²SCAN+rVV10 was off by 0.33 eV on average (98% of their mean size), and too low in each. On the same structures the error was 0.26 eV (77%) in HSE06-D3(BJ), 0.21 eV (62%) in rev-vdW-DF2, 0.19 eV (57%) in RPBE. An apparent activation energy of sticking is only a rough measure of the saddle's energy from the gas. RPBE has no dispersion term, so can put a state that dispersion binds, as it does a large adsorbed molecule, far too high. The methods' agreement is therefore also counted without it."], "members": [{"member": "AlN, at an adatom and the nearest rest atom (bare Al and bare N)", "note": "Its own record lists a doubt.", "r²SCAN+rVV10": 1.49, "HSE06-D3(BJ)": 1.84, "rev-vdW-DF2": 1.28, "RPBE": 1.34}, {"member": "GaN, at an adatom and the nearest rest atom (bare Ga and bare N)", "r²SCAN+rVV10": 1.54, "HSE06-D3(BJ)": 1.8, "rev-vdW-DF2": 1.35, "RPBE": 1.37}], "agreement": {"margin": 0.03, "all methods but RPBE": {"on_each_member's_sign": {"agree": 2, "disagree": 0}, "on_each_pair's_order": {"agree": 0, "disagree": 1}}, "all methods": {"on_each_member's_sign": {"agree": 2, "disagree": 0}, "on_each_pair's_order": {"agree": 0, "disagree": 1}}, "HSE06-D3(BJ) against r²SCAN+rVV10": {"on_each_member's_sign": {"agree": 2, "disagree": 0}, "on_each_pair's_order": {"agree": 0, "disagree": 1}, "mean_difference": 0.305, "mean_absolute_difference_as_percent_of_the_mean_size": 20.1, "mean_absolute_difference_in_changes_between_members_as_percent_of_their_mean_size": 180.0}, "rev-vdW-DF2 against r²SCAN+rVV10": {"on_each_member's_sign": {"agree": 2, "disagree": 0}, "on_each_pair's_order": {"agree": 1, "disagree": 0}, "mean_difference": -0.2, "mean_absolute_difference_as_percent_of_the_mean_size": 13.2, "mean_absolute_difference_in_changes_between_members_as_percent_of_their_mean_size": 40.0}, "RPBE against r²SCAN+rVV10": {"on_each_member's_sign": {"agree": 2, "disagree": 0}, "on_each_pair's_order": {"agree": 0, "disagree": 0, "too_close_to_tell": 1}, "mean_difference": -0.16, "mean_absolute_difference_as_percent_of_the_mean_size": 10.6, "mean_absolute_difference_in_changes_between_members_as_percent_of_their_mean_size": 40.0}}}, {"quantity": "the largest rise on the whole way from the reactants to the products, any desorption included, in eV", "methods_and_checks": ["Plane-wave PAW DFT on slabs in the DFT code, with no zero-point terms. A learned potential proposed the structures, r²SCAN+rVV10 converged them, and any other method is a single point on those. This sort of step missed our check against measurements. Against 3 measured activation energies of hydrides' and HCl's sticking on Si(001) and Ge(001), with zero-point terms added and the lowest of our mechanisms for each, r²SCAN+rVV10 was off by 0.33 eV on average (98% of their mean size), and too low in each. On the same structures the error was 0.26 eV (77%) in HSE06-D3(BJ), 0.21 eV (62%) in rev-vdW-DF2, 0.19 eV (57%) in RPBE. An apparent activation energy of sticking is only a rough measure of the saddle's energy from the gas. RPBE has no dispersion term, so can put a state that dispersion binds, as it does a large adsorbed molecule, far too high. The methods' agreement is therefore also counted without it."], "members": [{"member": "AlN, at an adatom and the nearest rest atom (bare Al and bare N)", "note": "Its own record lists a doubt.", "r²SCAN+rVV10": 1.49, "HSE06-D3(BJ)": 1.84, "rev-vdW-DF2": 1.28, "RPBE": 1.34}, {"member": "GaN, at an adatom and the nearest rest atom (bare Ga and bare N)", "r²SCAN+rVV10": 1.54, "HSE06-D3(BJ)": 1.8, "rev-vdW-DF2": 1.35, "RPBE": 1.37}], "agreement": {"margin": 0.03, "all methods but RPBE": {"on_each_member's_sign": {"agree": 2, "disagree": 0}, "on_each_pair's_order": {"agree": 0, "disagree": 1}}, "all methods": {"on_each_member's_sign": {"agree": 2, "disagree": 0}, "on_each_pair's_order": {"agree": 0, "disagree": 1}}, "HSE06-D3(BJ) against r²SCAN+rVV10": {"on_each_member's_sign": {"agree": 2, "disagree": 0}, "on_each_pair's_order": {"agree": 0, "disagree": 1}, "mean_difference": 0.305, "mean_absolute_difference_as_percent_of_the_mean_size": 20.1, "mean_absolute_difference_in_changes_between_members_as_percent_of_their_mean_size": 180.0}, "rev-vdW-DF2 against r²SCAN+rVV10": {"on_each_member's_sign": {"agree": 2, "disagree": 0}, "on_each_pair's_order": {"agree": 1, "disagree": 0}, "mean_difference": -0.2, "mean_absolute_difference_as_percent_of_the_mean_size": 13.2, "mean_absolute_difference_in_changes_between_members_as_percent_of_their_mean_size": 40.0}, "RPBE against r²SCAN+rVV10": {"on_each_member's_sign": {"agree": 2, "disagree": 0}, "on_each_pair's_order": {"agree": 0, "disagree": 0, "too_close_to_tell": 1}, "mean_difference": -0.16, "mean_absolute_difference_as_percent_of_the_mean_size": 10.6, "mean_absolute_difference_in_changes_between_members_as_percent_of_their_mean_size": 40.0}}}, {"quantity": "the saddle's energy from the gas, in eV", "methods_and_checks": ["Plane-wave PAW DFT on slabs in the DFT code, with no zero-point terms. A learned potential proposed the structures, r²SCAN+rVV10 converged them, and any other method is a single point on those. This sort of step missed our check against measurements. Against 3 measured activation energies of hydrides' and HCl's sticking on Si(001) and Ge(001), with zero-point terms added and the lowest of our mechanisms for each, r²SCAN+rVV10 was off by 0.33 eV on average (98% of their mean size), and too low in each. On the same structures the error was 0.26 eV (77%) in HSE06-D3(BJ), 0.21 eV (62%) in rev-vdW-DF2, 0.19 eV (57%) in RPBE. An apparent activation energy of sticking is only a rough measure of the saddle's energy from the gas. RPBE has no dispersion term, so can put a state that dispersion binds, as it does a large adsorbed molecule, far too high. The methods' agreement is therefore also counted without it."], "members": [{"member": "AlN, at an adatom and the nearest rest atom (bare Al and bare N)", "note": "Its own record lists a doubt.", "r²SCAN+rVV10": -1.01, "HSE06-D3(BJ)": -0.71, "rev-vdW-DF2": -0.97, "RPBE": -0.22}, {"member": "GaN, at an adatom and the nearest rest atom (bare Ga and bare N)", "r²SCAN+rVV10": -0.58, "HSE06-D3(BJ)": -0.35, "rev-vdW-DF2": -0.45, "RPBE": 0.31}], "agreement": {"margin": 0.03, "all methods but RPBE": {"on_each_member's_sign": {"agree": 2, "disagree": 0}, "on_each_pair's_order": {"agree": 1, "disagree": 0}}, "all methods": {"on_each_member's_sign": {"agree": 1, "disagree": 1}, "on_each_pair's_order": {"agree": 1, "disagree": 0}}, "HSE06-D3(BJ) against r²SCAN+rVV10": {"on_each_member's_sign": {"agree": 2, "disagree": 0}, "on_each_pair's_order": {"agree": 1, "disagree": 0}, "mean_difference": 0.265, "mean_absolute_difference_as_percent_of_the_mean_size": 33.3, "mean_absolute_difference_in_changes_between_members_as_percent_of_their_mean_size": 16.3}, "rev-vdW-DF2 against r²SCAN+rVV10": {"on_each_member's_sign": {"agree": 2, "disagree": 0}, "on_each_pair's_order": {"agree": 1, "disagree": 0}, "mean_difference": 0.085, "mean_absolute_difference_as_percent_of_the_mean_size": 10.7, "mean_absolute_difference_in_changes_between_members_as_percent_of_their_mean_size": 20.9}, "RPBE against r²SCAN+rVV10": {"on_each_member's_sign": {"agree": 1, "disagree": 1}, "on_each_pair's_order": {"agree": 1, "disagree": 0}, "mean_difference": 0.84, "mean_absolute_difference_as_percent_of_the_mean_size": 105.7, "mean_absolute_difference_in_changes_between_members_as_percent_of_their_mean_size": 23.3}}}, {"quantity": "the adsorption energy, in eV", "methods_and_checks": ["Plane-wave PAW DFT on slabs in the DFT code, with no zero-point terms. A learned potential proposed the structures, r²SCAN+rVV10 converged them, and any other method is a single point on those. This sort of step missed our check against measurements. Against 3 measured activation energies of hydrides' and HCl's sticking on Si(001) and Ge(001), with zero-point terms added and the lowest of our mechanisms for each, r²SCAN+rVV10 was off by 0.33 eV on average (98% of their mean size), and too low in each. On the same structures the error was 0.26 eV (77%) in HSE06-D3(BJ), 0.21 eV (62%) in rev-vdW-DF2, 0.19 eV (57%) in RPBE. An apparent activation energy of sticking is only a rough measure of the saddle's energy from the gas. RPBE has no dispersion term, so can put a state that dispersion binds, as it does a large adsorbed molecule, far too high. The methods' agreement is therefore also counted without it."], "members": [{"member": "AlN, at an adatom and the nearest rest atom (bare Al and bare N)", "note": "Its own record lists a doubt.", "r²SCAN+rVV10": -2.5, "HSE06-D3(BJ)": -2.55, "rev-vdW-DF2": -2.25, "RPBE": -1.56}, {"member": "GaN, at an adatom and the nearest rest atom (bare Ga and bare N)", "r²SCAN+rVV10": -2.12, "HSE06-D3(BJ)": -2.15, "rev-vdW-DF2": -1.8, "RPBE": -1.05}], "agreement": {"margin": 0.03, "all methods but RPBE": {"on_each_member's_sign": {"agree": 2, "disagree": 0}, "on_each_pair's_order": {"agree": 1, "disagree": 0}}, "all methods": {"on_each_member's_sign": {"agree": 2, "disagree": 0}, "on_each_pair's_order": {"agree": 1, "disagree": 0}}, "HSE06-D3(BJ) against r²SCAN+rVV10": {"on_each_member's_sign": {"agree": 2, "disagree": 0}, "on_each_pair's_order": {"agree": 1, "disagree": 0}, "mean_difference": -0.04, "mean_absolute_difference_as_percent_of_the_mean_size": 1.7, "mean_absolute_difference_in_changes_between_members_as_percent_of_their_mean_size": 5.3}, "rev-vdW-DF2 against r²SCAN+rVV10": {"on_each_member's_sign": {"agree": 2, "disagree": 0}, "on_each_pair's_order": {"agree": 1, "disagree": 0}, "mean_difference": 0.285, "mean_absolute_difference_as_percent_of_the_mean_size": 12.3, "mean_absolute_difference_in_changes_between_members_as_percent_of_their_mean_size": 18.4}, "RPBE against r²SCAN+rVV10": {"on_each_member's_sign": {"agree": 2, "disagree": 0}, "on_each_pair's_order": {"agree": 1, "disagree": 0}, "mean_difference": 1.0, "mean_absolute_difference_as_percent_of_the_mean_size": 43.5, "mean_absolute_difference_in_changes_between_members_as_percent_of_their_mean_size": 34.2}}}, {"quantity": "the reaction energy, in eV", "methods_and_checks": ["Plane-wave PAW DFT on slabs in the DFT code, with no zero-point terms. A learned potential proposed the structures, r²SCAN+rVV10 converged them, and any other method is a single point on those. This sort of step missed our check against measurements. Against 3 measured activation energies of hydrides' and HCl's sticking on Si(001) and Ge(001), with zero-point terms added and the lowest of our mechanisms for each, r²SCAN+rVV10 was off by 0.33 eV on average (98% of their mean size), and too low in each. On the same structures the error was 0.26 eV (77%) in HSE06-D3(BJ), 0.21 eV (62%) in rev-vdW-DF2, 0.19 eV (57%) in RPBE. An apparent activation energy of sticking is only a rough measure of the saddle's energy from the gas. RPBE has no dispersion term, so can put a state that dispersion binds, as it does a large adsorbed molecule, far too high. The methods' agreement is therefore also counted without it."], "members": [{"member": "AlN, at an adatom and the nearest rest atom (bare Al and bare N)", "note": "Its own record lists a doubt.", "r²SCAN+rVV10": -2.89, "HSE06-D3(BJ)": -3.05, "rev-vdW-DF2": -2.7, "RPBE": -2.11}, {"member": "GaN, at an adatom and the nearest rest atom (bare Ga and bare N)", "r²SCAN+rVV10": -2.61, "HSE06-D3(BJ)": -2.8, "rev-vdW-DF2": -2.35, "RPBE": -1.74}], "agreement": {"margin": 0.03, "all methods but RPBE": {"on_each_member's_sign": {"agree": 2, "disagree": 0}, "on_each_pair's_order": {"agree": 1, "disagree": 0}}, "all methods": {"on_each_member's_sign": {"agree": 2, "disagree": 0}, "on_each_pair's_order": {"agree": 1, "disagree": 0}}, "HSE06-D3(BJ) against r²SCAN+rVV10": {"on_each_member's_sign": {"agree": 2, "disagree": 0}, "on_each_pair's_order": {"agree": 1, "disagree": 0}, "mean_difference": -0.175, "mean_absolute_difference_as_percent_of_the_mean_size": 6.4, "mean_absolute_difference_in_changes_between_members_as_percent_of_their_mean_size": 10.7}, "rev-vdW-DF2 against r²SCAN+rVV10": {"on_each_member's_sign": {"agree": 2, "disagree": 0}, "on_each_pair's_order": {"agree": 1, "disagree": 0}, "mean_difference": 0.225, "mean_absolute_difference_as_percent_of_the_mean_size": 8.2, "mean_absolute_difference_in_changes_between_members_as_percent_of_their_mean_size": 25.0}, "RPBE against r²SCAN+rVV10": {"on_each_member's_sign": {"agree": 2, "disagree": 0}, "on_each_pair's_order": {"agree": 1, "disagree": 0}, "mean_difference": 0.825, "mean_absolute_difference_as_percent_of_the_mean_size": 30.0, "mean_absolute_difference_in_changes_between_members_as_percent_of_their_mean_size": 32.1}}}]}